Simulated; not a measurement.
{"formula": "AgNO3", "space_group": "R3m", "property": "point defect", "of": {"defect": "O vacancy"}, "method": {"name": "r²SCAN supercell at one k-point, searched from several starting structures in PBEsol, corrected for its size, and set against HSE06's band edges", "program": "VASP 6.6.1, with our DFT code for the band edges and the permittivity, and pydefect 0.10.1 for the correction", "known_error": "Seven anion vacancies' levels were 0.6 eV from measured ones on average; formation energies were 0.5 eV off for Schottky and Frenkel pairs, nearly all in halides, and a like calculation of neutral oxygen vacancies was 0.8 eV off."}, "notes": ["The remaining notes are on the crystal's structure and ground state.", "A real form can lie above another if it is made at high pressure or temperature. DFT can also misrank two forms, as r²SCAN puts rutile above anatase, and hcp Co above bcc.", "r²SCAN puts Cu's and Ag's filled d levels too high, so such a compound's gap is typically 0.8 to 1.5 eV too narrow, and can close."], "caution": "Some of these results are doubtful; see the notes after them.", "structure": {"cell": {"a": 5.087, "c": 8.172}, "sites": [["Ag", "3a", 0, 0, 0], ["N", "3a", 0, 0, 0.4203], ["O", "9b", 0.1423, 0.8577, 0.4179]], "relaxed_in": "r²SCAN", "starting_structure": "a calculated one from the Materials Project"}, "values": {"stable_charges": null, "transition_levels": null, "formation_energy_with_fermi_level_at_valence_band_top_eV": null, "formation_energy_with_fermi_level_in_mid_gap_eV": null}, "ground_state": {"method": "r²SCAN", "program": "our DFT code", "energy_above_hull_meV_per_atom": 24, "magnetic_order": "none"}, "notes_on_the_results": {"notes": ["Charges from +2 to 0 were calculated, in a supercell of 60 atoms whose images lie 9.6 Å apart. There, at one mean-value k-point, away from Γ, VASP relaxed two defect structures with PBEsol, and then, with r²SCAN, the best at each charge that the defect held. A relaxation stops, often at its first step in the second functional, once it is predicted to gain under 4 meV more in the first or 8 meV in the second, and that gain is counted. One that runs out of steps may have up to 50 meV left. The size correction (after Kumagai and Oba) uses a static permittivity of 5.8 to 8.2 by axis.", "The band edges are HSE06's, by our DFT code, 3.5 eV apart. Aligned by the mean electrostatic potential, HSE06's valence-band top lies 0.95 eV below r²SCAN's, and its conduction-band bottom 0.52 eV above r²SCAN's, whose gap is 2.01 eV with the supercell's settings. Unless it is said below, a deep level stays put while those edges move, so its depth changes by that edge's shift.", "The defect's levels aren't settled, since at a charge of +2 and 0 the whole cell rearranged. Started from the same rearrangement, the perfect supercell falls by 1.90 eV in PBEsol, so at the search's rough settings the crystal itself isn't stable.", "These further numbers aren't settled. States at a charge of +2 and 0 aren't counted, since the whole cell rearranged. If they are counted, then by r²SCAN's own states, at +2 and 0, the charge is 0 throughout the gap, and the uncounted state at a charge of +2 misses being stable by 0.26 eV. A carrier in a wide orbital is counted from its band edge there, and moves with it from r²SCAN to HSE06. The energy of so spread a hole depends on the cell. At its one k-point, the perfect crystal's highest filled level lies 0.15 eV below the valence-band top. A rearranged cell's energy may include the 1.90 eV that the perfect supercell gains too. The formation energy in mid-gap is then 0.32 eV, under the conditions of growth that favour the defect most.", "The remaining notes are on the crystal's structure and ground state.", "The crystal lies 24 meV per atom above another structure of this formula, one from the Materials Project in space group Pbca."]}, "run_times": {"this_property": ["Our DFT code, r²SCAN single point, 2 runs (5 atoms): 6 s (175 k-points) and 8 s (9×9×9 k-mesh) on 4 vCPUs (AMD EPYC).", "Our DFT code, HSE06 single point with band energies (5 atoms, 175 k-points, bands at 3 k-points): 25 s on 16 vCPUs (AMD EPYC).", "Our DFT code, r²SCAN single point with band energies (5 atoms, 7×7×7 k-mesh, bands at 4 k-points): 5 s on 4 vCPUs (AMD EPYC).", "Our DFT code, r²SCAN DFPT Γ-point phonons, permittivity and Born charges with their ground state (5 atoms, 7×7×7 k-mesh, further k-points of its own for the field's response): 12 s on 16 vCPUs (AMD EPYC).", "pydefect, finite-size charge corrections, 3 runs: 2 s each on 4 vCPUs (AMD EPYC), summing to 6 s.", "Its runs, timed or not, include those on the perfect crystal, and any on an element, but not those behind its hull of competing phases."]}}